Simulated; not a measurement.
{"formula": "HfTiSnO6", "space_group": "P4_2nm", "property": "refractive index and optical absorption", "method": {"name": "r²SCAN by independent particles, moved to HSE06's gap, without excitons, local fields, phonons or spin–orbit coupling", "program": "dft", "known_error": "In our tests on 54 crystals with direct gaps over 1.2 eV, it missed the refractive index measured below the gap by 3% on average, while Abbe numbers were about a quarter too high, and absorption near the edge was often only half the measured."}, "notes": ["The onsets share the error of HSE06's gap. In our tests on 25 oxides of early transition metals to which it gave 2 to 4 eV, HSE06 missed the measured gap, mostly an edge of absorption, by 0.4 eV on average, and was usually too wide.", "The remaining notes are on the crystal's structure and ground state.", "The gap in r²SCAN is typically 20 to 30% too narrow, by our tests."], "values": {"refractive_index_at_long_wavelengths": 2.11, "electronic_permittivity": 4.47, "refractive_index_at_589_nm": 2.17, "refractive_index_at_589_nm_by_polarisation": {"across c": 2.13, "along c": 2.25}, "birefringence_at_long_wavelengths": 0.116, "birefringence_at_589_nm": 0.121, "abbe_number": 27, "onset_of_direct_absorption_at_1_per_μm_eV": 4.47, "onset_above_band_gap_eV": 0.76, "onset_of_direct_absorption_at_10_per_μm_eV": 4.92, "direct_absorption_at_589_nm_per_μm": 0, "efficiency_of_an_ideal_solar_cell_0.5_μm_thick_by_direct_absorption_percent": 0.0}, "structure": {"cell": {"a": 4.736, "c": 9.382}, "sites": [["Hf", "2a", 0, 0, 0], ["Ti", "2a", 0, 0, 0.3316], ["Sn", "2a", 0, 0, 0.6667], ["O", "4c", 0.1919, 0.1919, 0.1747], ["O", "4c", 0.1902, 0.1902, 0.4944], ["O", "4c", 0.2044, 0.2044, 0.8323]], "relaxed_in": "r²SCAN", "starting_structure": "a calculated one from the Alexandria database"}, "ground_state": {"method": "r²SCAN", "program": "dft", "energy_above_hull_meV_per_atom": 51, "magnetic_order": "none"}, "notes_on_the_results": {"notes": ["Every transition is moved up by 1.22 eV, which makes the least direct gap 3.70 eV, as in HSE06. That is also its band gap.", "The transition across r²SCAN's least direct gap, at Γ, is forbidden or nearly so: its Kane energy 2|p|²/m is under 0.01 eV. The first transition at that point whose mean Kane energy is 1 eV or more lies 1.86 eV higher.", "Direct absorption that is under 1 per μm, but can still matter in a thick piece, begins at the least direct gap of 3.70 eV.", "Some polarisation reaches 1 per μm at 4.43 eV, and at 4.71 eV all of them do, a spread of 0.28 eV. By axis, it is first reached at 4.43 eV across c and 4.71 eV along c.", "Up to 11 eV, the mean ε₂, smoothed by 0.1 eV, has peaks of 6.7 at 5.5 eV and 7.6 at 8.5 eV."]}, "run_times": {"this_property": ["HSE06 single point with band energies (18 atoms, 75 k-points, bands at 3 k-points): 54 s on 16 vCPUs (AMD EPYC).", "r²SCAN single point with independent-particle optics, 2 runs (18 atoms, 72 k-points): 27 s (1 k-point for the optics, 45 empty bands) and 5.4 min (69 empty bands, k·p interpolation between the k-points) on 4 vCPUs (AMD EPYC).", "Together these used 38 vCPU-minutes."]}}